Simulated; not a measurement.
{"step": "Al(CH3)3* + NiCl2* → Al(CH3)3Cl* + NiCl*", "face": "Ni₂Al₃(10-11)", "about": "Part of a network of reactions for the thermal atomic layer deposition of Ni2Al3 on itself. The slab was cut from the crystal at rev-vdW-DF2's lattice (a = 4.023, c = 4.895 Å), and is 8.5 Å thick, with its lowest 56% of atoms held and Al outermost. In rev-vdW-DF2 it had the lowest surface energy of 27 endings of 9 low-index faces that aren't polar, each in its smallest cell, at chemical potentials midway between those of the film's equilibria with its two neighbouring solids. In rev-vdW-DF2's tests of this slab with Cl, CO and an adatom, a finer k-mesh than the energies' moved an energy of adsorption by up to 0.01 eV (0.9%), a wider cell (where the site was the same) by 0.01 eV (0.9%), and more held layers by 0.04 eV (2.9%), where the percentages are of those energies' mean size.", "method": "Plane-wave PAW DFT in our DFT code. rev-vdW-DF2 made the structures and vibrations, from starts that learned potentials proposed, and r²SCAN+rVV10, optB88-vdW and RPBE are single points on those structures. optB88-vdW is close kin to rev-vdW-DF2, so their agreement shows little, and RPBE has no dispersion, so it binds large fragments too weakly. A star marks what is adsorbed. Each fragment is alone in its cell on a clean face, where a film that grows is crowded and rough. Energies are electronic, with no zero-point energy unless they say so. The slab is Al60Ni30, with its lowest 50 atoms held, in a cell of 1.21 nm² by 25 Å, with a dipole correction. Its k-mesh is 2×2 shifted for structures and 3×3 for energies, which are extrapolated from a Gaussian smearing of 0.2 eV. Each energy had a search for lower electronic states. rev-vdW-DF2's also tested for a magnet, and the other methods have spin only where it found one. Wavenumbers are with the slab held still, so by the reduced mass the stretch of a bond to one of its atoms is too low, by up to about half where that atom is much the lighter. Reactants and products are each at their lowest found, and apart, from runs that aren't among those timed here. For a metal complex that any cycle doses, a whole silane, H2, O2, O3 and N2O, that is only among the forms in which it lands from the gas. Atoms count as bonded within 1.22 times the sum of their covalent radii plus 0.1 Å, and hollows of different stacking aren't told apart.", "search": "The learned potential PET-MAD began 18 scans and 40 guesses with the bonds half made, and refined the lowest, which it also tried at 24 other places. Another learned potential climbed from 32 copies of the lowest tops. DFT tried 3 of the lowest paths, and a lower one may exist. Moves between sites and conformers are taken to be faster than the step. One calculator jumped between all these structures, which is the likely cause of any warning on its trajectory's energy.", "known_errors": ["Against 15 barriers of small molecules on Ru, Rh, Ir and NiAl, derived from measurements (three are those of functionals that match molecular beams, one of them RPBE), the mean absolute error was 0.41 eV (46% of the mean size) in rev-vdW-DF2, 0.50 (55%) in r²SCAN+rVV10, 0.35 (39%) in optB88-vdW and 0.16 (18%) in RPBE. On average rev-vdW-DF2 put the 7 from the gas 0.56 eV (77%) too low, the 5 splittings on the surface 0.29 eV (31%) too low and the 3 recombinations 0.28 eV (22%) too high. In rev-vdW-DF2, 29 differences between them of over 0.2 eV (0.87 on average) were 58% off, and 86% had the right sign. So rev-vdW-DF2 missed our pass mark (0.2 eV and 25%, with differences under 50% off and 85% right in sign). RPBE met it. Trends between faces are barely tested. No measured case had a halogen, a precursor or a large ligand, or was on Mo or a silicide.", "In all 26 whole reactions that were checked against tabulated enthalpies (of metal halides, carbonyls and RuO₄), all four methods put the way from the gaseous precursor to the film too far uphill, by a mean 1.6 to 1.9 eV a molecule (47% to 57% of the mean size). Their spread doesn't show this error, and how it's shared among the steps is unknown.", "A random 162 steps were searched again on PET-MAD alone, about three times as hard and from another seed. In rev-vdW-DF2 its top was over 0.1 eV lower (about 14% of a typical barrier) in 24, and that much higher in 11. Only 10 of the lower ones were converged saddles that lead to the products, and those were at most 0.5 eV lower.", "As a test of the program alone, VASP made r²SCAN+rVV10 single points on the same structures for 1099 steps of smaller fragments without spin. Its barriers differed from our DFT code's by a mean 0.004 eV (0.6% of their mean size), and by at most 0.03."], "outcome": "The top is a saddle that was converged on DFT's forces, with a negative curvature along its mode. DFT relaxations from its two sides gave the structures before and after it. Those could stop at 0.05 eV/Å, so either may be a shelf and no true minimum.", "top_above_the_reactants_eV": {"rev-vdW-DF2": 0.67, "r²SCAN+rVV10": 0.81, "optB88-vdW": 0.63, "RPBE": 0.91, "range": "0.28 eV, 37% of their mean size (0.18 eV without RPBE)"}, "reaction_energy_eV": {"rev-vdW-DF2": 0.07, "r²SCAN+rVV10": 0.18, "optB88-vdW": 0.0, "RPBE": -0.08, "range": "0.26 eV, of values near zero (0.18 eV without RPBE)", "signs": "differ, but only by RPBE's"}, "rates": {"about": "By transition-state theory, at kT/h over the highest in free energy of the top and the two sides, with no tunnelling, diffusion or count of equivalent paths. Where two fragments meet, a constant is per site, and is to be multiplied by both coverages. The adsorbate's atoms vibrate harmonically on a rigid slab, with imaginary modes and those under 50 cm⁻¹ raised to that, which understates the entropy of what is loosely bound.", "°C": [200, 300, 400], "forward": {"rev-vdW-DF2_zero_point_change_to_the_top_eV": 0.0, "rev-vdW-DF2_prefactor_over_the_top_at_300_°C_per_s": "9.2e+11", "log10_rate_constant_per_s": {"rev-vdW-DF2": [4.8, 6.1, 6.9], "r²SCAN+rVV10": [3.3, 4.8, 5.9], "optB88-vdW": [5.2, 6.4, 7.2], "RPBE": [2.3, 3.9, 5.1], "range": [2.9, 2.5, 2.1], "range_without_RPBE": [1.9, 1.6, 1.3]}}, "backward": {"rev-vdW-DF2_zero_point_change_to_the_top_eV": -0.03, "rev-vdW-DF2_prefactor_over_the_top_at_300_°C_per_s": "6.3e+11", "log10_rate_constant_per_s": {"rev-vdW-DF2": [5.7, 6.8, 7.5], "r²SCAN+rVV10": [5.3, 6.5, 7.3], "optB88-vdW": [5.3, 6.5, 7.3], "RPBE": [1.5, 3.3, 4.6], "range": [4.2, 3.5, 2.9], "range_without_RPBE": [0.4, 0.3, 0.2]}}}, "in_rev-vdW-DF2": {"apart": {"Al(CH3)3*": "Al to 4 Al; C to 1 Al", "NiCl2*": "Ni to 4 Al; Cl to 1 Al (×2)", "Al(CH3)3Cl*": "C to 1 Al; Cl to 1 Al", "NiCl*": "Ni to 4 Al; Cl to 1 Al"}, "along_the_path": {"before": {"eV_against_the_top_on_the_structures_mesh": -0.35, "parting_Ni14–Cl15_Å": 2.3, "forming_Al1–Cl15_Å": 4.5, "bonded": "Al to 2 Al; C to 1 Al; Ni to 4 Al; Cl to 1 Al (×2)"}, "top": {"eV_against_the_top_on_the_structures_mesh": 0.0, "parting_Ni14–Cl15_Å": 3.04, "forming_Al1–Cl15_Å": 3.53, "bonded": "Al to 2 Al; C to 1 Al; Ni to 4 Al; Cl to 2 Al; Cl to 1 Al"}, "after": {"eV_against_the_top_on_the_structures_mesh": -0.32, "parting_Ni14–Cl15_Å": 4.27, "forming_Al1–Cl15_Å": 2.43, "bonded": "Al to 4 Al and 1 Ni; C to 1 Al; Ni to 4 Al; Cl to 1 Al (×2)"}}, "at_the_top": {"bonds_to_the_slab_Å": {"Al1–Al(s)": [2.69, 2.87], "C10–Al(s)": [2.13], "Ni14–Al(s)": [2.35, 2.37, 2.37, 2.43], "Cl15–Al(s)": [2.38, 2.71], "Cl16–Al(s)": [2.35]}, "own_bonds_Å": {"Al1–C2": 1.98, "Al1–C6": 2.0, "Al1–C10": 2.31, "Ni14–Cl16": 2.29}, "bader_charge_e": -3.37, "bader_charges_e": {"Al1": 1.88, "C2": -0.7, "C6": -0.69, "C10": -0.85, "Ni14": -1.4, "Cl15": -0.82, "Cl16": -0.72}, "work_function_eV": {"clean": 3.87, "with_it": 4.29}, "largest_move_of_a_slab_atom_Å": 0.25, "wavenumbers_cm-1": "70i 49 67 76 92 98 103 118 124 130 147 154 161 165 192 200 206 211 219 273 276 374 534 557 583 612 626 667 672 679 1167 1182 1211 1366 1371 1393 1396 1403 1418 2855 2871 2919 2927 2930 2990 2998 3002 3009", "structure_Å": "Al1 0.00 0.00 2.40; C2 0.62 1.32 3.74; H3 1.72 1.32 3.78; H4 0.29 2.34 3.50; H5 0.25 1.08 4.75; C6 -0.17 -1.91 2.94; H7 0.78 -2.48 2.96; H8 -0.90 -2.53 2.37; H9 -0.56 -1.90 3.97; C10 -2.30 0.21 2.29; H11 -1.85 0.55 3.25; H12 -2.76 -0.77 2.48; H13 -3.10 0.96 2.17; Ni14 6.07 -2.27 1.44; Cl15 3.28 -1.28 2.16; Cl16 5.30 -4.19 2.41; Al(s) 0.84 0.91 0.01; Al(s) -1.82 0.34 0.22; Al(s) 7.70 -3.16 -0.02; Al(s) 4.38 -1.20 0.06; Al(s) 6.97 -0.57 0.05; Al(s) 5.02 -3.89 0.10; Al(s) 1.68 -1.62 -0.01"}}, "notes": ["Past the top further bonds part, to give Al(CH3)2Cl* + NiCl* + CH3*, so the path doesn't end at the equation's products, and any backward rate follows only from detailed balance."], "run_times": ["a search for a fragment's poses with the learned potential PET-MAD (103 atoms): 1,304 s on 16 vCPUs (AMD EPYC).", "a search for a step's saddles with the learned potential PET-MAD (106 atoms): 2,139 s on 16 vCPUs (Intel Xeon).", "rev-vdW-DF2 search for a saddle and its ends in our DFT code, with the learned potential PET-MAD choosing the steps, 2 runs (106 atoms): 676 to 2,954 s each on 16 vCPUs (Intel Xeon).", "rev-vdW-DF2 relaxation of a slab in our DFT code (90 atoms): 31 s on 16 vCPUs (AMD EPYC).", "rev-vdW-DF2 single point on a slab in our DFT code, with a search for lower electronic states, 3 runs (90 to 106 atoms): 43 to 650 s each on 16 vCPUs (AMD EPYC, Intel Xeon).", "r²SCAN+rVV10 single point on a slab in our DFT code, with a search for lower electronic states, 2 runs (90 to 106 atoms): 135 to 190 s each on 16 vCPUs (AMD EPYC).", "optB88-vdW single point on a slab in our DFT code, with a search for lower electronic states, 2 runs (90 to 106 atoms): 32 to 114 s each on 16 vCPUs (AMD EPYC, Intel Xeon).", "RPBE single point on a slab in our DFT code, with a search for lower electronic states, 2 runs (90 to 106 atoms): 42 to 44 s each on 16 vCPUs (AMD EPYC).", "searches for saddles and their ends with a learned potential, and not DFT (106 atoms): 36 s on one shared H100.", "rev-vdW-DF2 force constants of an adsorbate by finite differences in our DFT code, 3 runs (106 atoms): 592 to 1,176 s each on 16 vCPUs (Intel Xeon)."]}